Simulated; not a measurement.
{"formula": "SrBi2O4", "space_group": "C2/m", "property": "orbital make-up of the electronic states", "method": {"name": "r²SCAN+rVV10, with Löwdin's projections of the states", "program": "our DFT code", "known_error": "In our tests on 61 crystals, our DFT code and VASP agreed within 0.05 eV on a centre and 1 point on a share nine times in ten, but another choice of orbitals often changes a share by 10 to 60% of itself, and typically moves a centre by 0.1 eV, or by 0.3 for an early metal's d and 0.7 for a metal's p."}, "notes": ["Our DFT code projects the states on free atoms' orbitals, made orthogonal by Löwdin's method, and our own script averages over energy, so counts and shares are approximate.", "A shell's centre is the mean energy of the middle 80% of its filled states, over all its element's atoms, and its marks are the means around their 10% and 90% points. Its count includes its share of the bonds, so a formally empty shell has one too.", "What a shell has below the lowest energy that is counted, as in the 2s bands of N, O and F, is left out, so its count can be short.", "Energies are from the valence-band top, and states are counted down to −12 eV, or −17 for Bi 6s. A shell may have gaps between its marks, so its centre is a mean and needn't be a level. Weight in a distant band can pull a mark far out, and the centre too.", "The shares of the highest filled and the lowest empty state are means over any states that are degenerate with them. Those within 0.3 eV can differ, since a flatter band nearby can outweigh that state.", "The rest of the states lies in shells that aren't named, such as most elements' outer s, or in no orbital, as between the atoms. Most metals' empty p shells aren't projected on, so their neighbours' counts and shares take in part of that weight.", "The empty d shell of Sr is projected on for the shares, and not for the counts.", "The d shell of Sr is wide enough to take in part of the neighbours' states, so its weight in the filled states can be too high.", "These states are calculated without spin–orbit coupling, which would split Bi 6p.", "The remaining notes are on the crystal's structure and ground state.", "Without spin–orbit coupling, a wide gap in r²SCAN+rVV10 of an oxide of Bi is typically within about 10% of the measured edge of absorption.", "With spin–orbit coupling a gap in r²SCAN+rVV10 is usually too narrow, so it needn't be nearer the real one than the gap without."], "structure": {"cell": {"a": 19.22, "b": 4.328, "c": 5.991, "beta": 93.55}, "sites": [["Sr", "4i", 0.2349, 0, 0.2605], ["Bi", "4i", 0.101, 0, 0.812], ["Bi", "4i", 0.4248, 0, 0.7258], ["O", "4i", 0.0914, 0, 0.1713], ["O", "4i", 0.2056, 0, 0.8501], ["O", "4i", 0.3268, 0, 0.5764], ["O", "4i", 0.4057, 0, 0.074]], "relaxed_in": "r²SCAN+rVV10", "starting_structure": "a calculated one from the Materials Project"}, "values": {"filled_shells": {"Bi 6s": {"electrons_per_atom": 1.6, "centre_eV": -8.15, "lower_mark_eV": -9.6, "upper_mark_eV": -1.4}, "Bi 6p": {"electrons_per_atom": 1.6, "centre_eV": -2.93, "lower_mark_eV": -5.0, "upper_mark_eV": -0.9}, "O 2p": {"electrons_per_atom": 5.1, "centre_eV": -1.81, "lower_mark_eV": -4.6, "upper_mark_eV": -0.5}}, "shares_within_0.3_eV_of_the_valence_band_top_percent": {"O 2p": 81, "Bi 6s": 8, "Bi 6p": 7, "Sr 4d": 1, "the rest": 2}, "shares_within_0.3_eV_of_the_conduction_band_bottom_percent": {"Bi 6p": 58, "O 2p": 19, "Bi 6s": 6, "Sr 4d": 1, "the rest": 16}, "shares_of_the_highest_filled_state_percent": {"O 2p": 83, "Bi 6s": 8, "Bi 6p": 6, "Sr 4d": 1, "the rest": 2}, "shares_of_the_lowest_empty_state_percent": {"Bi 6p": 63, "O 2p": 13, "Bi 6s": 2, "Sr 4d": 1, "the rest": 20}}, "ground_state": {"method": "r²SCAN+rVV10", "program": "our DFT code", "energy_above_hull_meV_per_atom": 0, "magnetic_order": "none"}, "run_times": {"this_property": ["Our DFT code, r²SCAN+rVV10 single point with density of states, 2 runs (14 atoms, 180 k-points, 1,690-point k-mesh for the density of states): 60 to 79 s each on 16 vCPUs.", "Of these, the runs added for the analysis of the shells used 21 vCPU-minutes.", "Of these, the runs added for the analysis of the band edges used 16 vCPU-minutes."]}}